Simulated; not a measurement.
{"formula": "Na2Mo2O5(SeO3)2", "space_group": "C2/c", "property": "spin–orbit splittings at the band edges", "method": {"name": "r²SCAN with spin–orbit coupling", "program": "dft", "known_error": "In our tests on 11 semiconductors with no atom heavier than tellurium, r²SCAN's split-off energies were typically 5% under the measured ones (in Carrier and Wei, arXiv:cond-mat/0403409), while its gaps are usually too narrow, and its spin splittings have had only one test against measurement (Sakano et al., arXiv:1205.3005)."}, "notes": ["The bands, and so the gap, were made self-consistent with spin–orbit coupling, with no atom moved.", "The crystal has an inversion, which with time reversal keeps every level twofold, so no band's spins are split.", "Coordinates of k are in the reciprocal axes of the conventional cell.", "The remaining notes are on the crystal's structure and ground state.", "The gap in r²SCAN is typically 20 to 30% too narrow, by our tests."], "values": {"r²SCAN_gap_without_the_coupling_eV": 2.92, "r²SCAN_gap_with_the_coupling_eV": 2.91, "valence_top_at": "Γ", "conduction_bottom_at": "near k = (0.25, 0, −0.17)", "valence_spin_splitting_meV": 0, "valence_spin_splitting_coefficient_α_eV_Å": 0, "conduction_spin_splitting_meV": 0, "conduction_spin_splitting_coefficient_α_eV_Å": 0}, "structure": {"cell": {"a": 16.55, "b": 6.474, "c": 9.413, "beta": 114.66}, "sites": [["Na", "4c", 0.25, 0.25, 0], ["Na", "4e", 0, 0.7416, 0.25], ["Mo", "8f", 0.1019, 0.2189, 0.2245], ["Se", "8f", 0.1675, 0.2545, 0.6107], ["O", "4e", 0, 0.1202, 0.25], ["O", "8f", 0.0566, 0.2631, 0.0279], ["O", "8f", 0.1072, 0.4602, 0.306], ["O", "8f", 0.1222, 0.1062, 0.7077], ["O", "8f", 0.1776, 0.0969, 0.4763], ["O", "8f", 0.2263, 0.2403, 0.2363]], "relaxed_in": "r²SCAN", "starting_structure": "a calculated one from the Materials Project"}, "ground_state": {"method": "r²SCAN", "program": "dft", "energy_above_hull_meV_per_atom": 0, "magnetic_order": "none"}, "notes_on_the_results": {"notes": ["Without the coupling, neither edge is a threefold level that lies clear of the other bands, so no split-off energy is given."]}, "run_times": {"this_property": ["r²SCAN+SOC single point with band energies (34 atoms, 24 k-points, with a search for the band edges over many further k-points): 31 s on 16 vCPUs (AMD EPYC)."]}}